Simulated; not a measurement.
{"formula": "Cu3TaSe3S", "space_group": "R3m", "property": "large polarons", "method": {"name": "r²SCAN, by Fröhlich's model and Feynman's solution of it, from the band masses, the Born charges and the vibrations at Γ", "program": "dft", "known_error": "In our tests on six simple semiconductors and halides, the electrons' coupling lay within 20% of the value that follows from measurements in five (listed by Devreese, arXiv:cond-mat/0004497) and was half of it in CuCl (whose measured phonon we took from memory), and holes, edges of d or f bands and compounds of Pb, Bi or Po weren't tested."}, "notes": ["Spin–orbit coupling is left out. Where an edge is made of the levels of Ta or Se, other than s levels, it can change that carrier's mass severalfold, and the other values change with the mass.", "Masses are in electron masses, at the polar phonons' energy from each band edge, and α is the Fröhlich coupling. The model leaves out short-range forces, which can trap a carrier whatever its α.", "Here k is in the reciprocal vectors of the cell that is given.", "The remaining notes are on the crystal's structure and ground state.", "r²SCAN puts Cu's and Ag's filled d levels too high, so such a compound's gap is typically 0.6 to 1.1 eV too narrow, and can close."], "values": {"electron_frohlich_coupling": 0.137, "electron_polaron_binding_meV": 4.9, "electron_polaron_mass_m_e": 1.1, "hole_frohlich_coupling": 0.107, "hole_polaron_binding_meV": 3.8, "hole_polaron_mass_m_e": 0.86, "mean_longitudinal_polar_phonon_meV": 35}, "structure": {"cell": {"a": 7.89, "c": 9.894}, "sites": [["Cu", "9b", 0.1637, 0.8363, 0], ["Ta", "3a", 0, 0, 0.1703], ["Se", "9b", 0.1689, 0.8311, 0.25], ["S", "3a", 0, 0, 0.9368]], "relaxed_in": "r²SCAN", "starting_structure": "a calculated one from the Materials Project"}, "ground_state": {"method": "r²SCAN", "program": "dft", "energy_above_hull_meV_per_atom": 0, "magnetic_order": "none"}, "notes_on_the_results": {"notes": ["ε∞ is 6.40 and ε₀ is 6.67, and 1/ε∞ − 1/ε₀, as a mean over directions, is 0.00626. The longitudinal polar modes that screen most lie between 22 and 51 meV.", "Electrons, at the zone-boundary point k = (0.5, 0, 0.5): the conductivity mass is 1.1, and α uses ⟨√m⟩² = 1.2. Summed over the polar modes, α is 0.14, and with a mean phonon of 35 meV the length √(ħ/2mω) is 9.4 Å. The polaron is bound by 4.9 meV, and its mass is 1.1. With the band's anisotropy, the coupling adds to the polaron's mass, to first order, as α = 0.15 would in a round band. By direction and band, the masses run from about 0.76 to 3.2 or more, so one mass stands for them only roughly.", "Holes, at the zone-boundary point k = (0, 0, 1.5): the conductivity mass is 0.84, and α uses ⟨√m⟩² = 0.75, over 3 bands. Summed over the polar modes, α is 0.11, and with a mean phonon of 36 meV the length √(ħ/2mω) is 12.0 Å. The polaron is bound by 3.8 meV, and its mass is 0.86.", "Each band within 0.12 eV of an edge is calculated out to 0.4 Å⁻¹ from it, and interpolated smoothly between the calculated directions. The conductivity mass is from the carriers' mean squared speed in those bands, by Boltzmann's weights. Their kT is set to two fifths of the phonons' energy, so that a parabolic band's current would be carried at that energy.", "For the coupling and the range of masses, a band is taken as a parabola in each direction, which understates α and the polaron's mass where it flattens further out. Where it doesn't reach the phonons' energy, the parabola is fitted where it comes nearest to that, and is rough. In the coupling, a split-off band counts by its Boltzmann factor at 300 K, or is left out if it's over 0.04 eV away and flat in some direction. A polaron's mass is the conductivity mass times the factor that Feynman's whole solution gives for the ellipsoid that best fits its band."]}, "run_times": {"this_property": ["r²SCAN DFPT Γ-point phonons, permittivity and Born charges with their ground state (8 atoms, 108 k-points, further k-points of its own for the field's response): 30 s on 16 vCPUs (AMD EPYC).", "r²SCAN single point with band energies, 2 runs (8 atoms, 54 k-points): 17 s (bands at 56 k-points) and 31 s (bands at 98 k-points) on 4 vCPUs (AMD EPYC).", "Together these used 11 vCPU-minutes."]}}